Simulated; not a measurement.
{"formula": "Ti3AlN", "space_group": "Pm-3m", "property": "dilute substitutional solute", "of": {"solute": "Sb"}, "method": {"name": "r²SCAN supercell, relaxed in a fixed cell and corrected for its strain", "program": "dft", "known_error": "In pure non-magnetic metals, plain r²SCAN missed 22 measured heats of solution by 0.13 eV on average and up to 0.5, 32 changes of volume by 0.6 Å³ and up to 3.8, with transition metals' the worst, and 18 bindings with a vacancy by 0.07 eV and up to 0.2, and all three heats at saturation were 0.3 to 0.7 eV too high; no compound was checked."}, "notes": ["One atom of Sb took the place of one of Al or Ti or N in a supercell of 60 atoms that repeats every 10.1 Å, and the atoms were relaxed in the fixed cell. Each of three unlike sites was calculated.", "Only the kinds of vacancy beside the solute were calculated, and the host's commonest may be another.", "The remaining notes are on the crystal's structure and ground state.", "A real form can lie above another if it is made at high pressure or temperature. DFT can also misrank two forms, as r²SCAN puts rutile above anatase, and hcp Co above bcc."], "values": {"replaces": "Al", "heat_of_solution_from_its_element_eV": -0.17, "chemical_potential_of_the_replaced_atom_for_that_heat_from_its_element_eV": -0.78, "heat_of_solution_at_saturation_eV": 1.33, "change_of_volume_Å3_per_solute_atom": 3.6, "strongest_binding_with_a_neighbouring_vacancy_that_is_not_rare_at_that_chemical_potential_eV": 0.39, "that_vacancy_is_of": "Ti"}, "structure": {"cell": {"a": 4.111}, "sites": [["Ti", "3c", 0, 0.5, 0.5], ["Al", "1a", 0, 0, 0], ["N", "1b", 0.5, 0.5, 0.5]], "relaxed_in": "r²SCAN", "starting_structure": "a calculated one from the Materials Project"}, "ground_state": {"method": "r²SCAN", "program": "dft", "energy_above_hull_meV_per_atom": 54, "magnetic_order": "none"}, "notes_on_the_results": {"notes": ["Its heat of solution on Al is −0.17 eV, counted from rhombohedral Sb (space group R-3m), so dissolving it gives off heat. By these energies the host lies above a mixture of other phases, and so can't grow in equilibrium. The conditions that those would set stand in for its growth, with a chemical potential, counted from the element at 0 K, of −0.78 eV for Al. The heat would be 3.75 eV on Ti and 4.06 eV on N. At saturation the heat on Al is 1.33 eV, with chemical potentials, counted from the elements at 0 K, of −1.50 eV for Sb and −0.78 eV for Al, in equilibrium with solid Ti₂N from the Materials Project, solid Ti₆Al₂N (structure by analogy), solid Ti₂AlN from the Materials Project and solid Ti₅AlSb₂ from OQMD. That heat depends on how stable solid Ti₆Al₂N and solid Ti₅AlSb₂ really are, for which only a predicted structure was used. The higher the heat at saturation, the less dissolves. The host lies 28 meV per atom above its competing phases of other formulas, and is taken as level with them for the chemical potentials, which is a convention: setting them by the host and some of those phases could move a heat by many times that much.", "With the Sb on Al, relaxing moves the nearest atoms: 12 Ti by between 0.08 Å inwards and 0.14 Å outwards. The Sb ends 0.05 Å off the site, and as nearest neighbours has 12 Ti at 2.85 to 3.02 Å. By the cell's stress and the host's bulk modulus, each atom of Sb would swell the crystal by 3.6 Å³, or 26% of a mean atom's volume. The solute is set against the supercell relaxed without it, which lies 0.04 eV under the undistorted crystal. This state has no moments, and no run started with one on the solute.", "On Ti the Sb would change the volume by +9.4 Å³, and has 2 N at 2.41 Å and 8 Ti at 2.81 to 2.88 Å.", "Its binding energy with a vacancy of Ti at 2.91 Å is 0.39 eV, so they attract. There the Sb, which is on Al, moves 0.05 Å away from the empty site. With other neighbours it is 0.23 eV for Al at 4.11 Å. Each is counted from the solute and the vacancy in cells of their own, with every cell corrected for its strain. A lone vacancy takes 1.45 eV on Ti and 1.92 eV on Al, in the growth for which the heat of solution is given. A kind that takes over 0.3 eV more than the cheapest is rare, and its binding doesn't count. Each cell is also set against the host as that relaxes once the cell's defects are undone. Against the undistorted host, the binding of 0.39 eV would be 0.35 eV.", "With the Sb on N, a check fails. One Al lies 6.8 Å away, about as far as the supercell reaches, yet its bond to one Ti, which is 4.6 Å from the defect, goes from 2.91 to 3.30 Å. So the distortion may be that of the defect and its copies together, and a lone one's may differ. That bears only on a much dearer site's figure.", "No site between the atoms was calculated. Each cell was relaxed again after the Sb, or a lone vacancy's neighbour, had been pushed 0.3 Å off its place, so that no symmetry could hold it. That lowered the cell's energy by 0.14 eV for the lone Sb on Al and 1.63 eV for the lone Sb on N, and the results above are for those forms. A lower form may still have been missed. Zero-point motion and the entropy of vibrations are left out.", "The remaining notes are on the crystal's structure and ground state.", "The crystal lies 54 meV per atom above another structure of this formula, one built by analogy with a form of Hf₃AlN, in space group Cmcm."]}, "run_times": {"this_property": ["Choice of a supercell: 2 s on 16 vCPUs (Intel Xeon).", "r²SCAN single point (5 atoms, 2,304 k-points): 21 s on 4 vCPUs (Intel Xeon 6975P-C).", "r²SCAN single point, 2 runs (5 atoms, 2,304 k-points): 23 to 24 s each on 4 vCPUs (AMD EPYC).", "r²SCAN single point, 25 runs: from 54 s (59 atoms, 3×3×3 k-mesh, spin-polarised) to 4.5 min (60 atoms, 192 k-points) on 16 vCPUs (AMD EPYC), summing to 61 min.", "r²SCAN relaxation in a fixed cell, 23 runs (3×3×3 k-mesh): from 25 s (60 atoms, 4 steps) to 3.5 min (60 atoms, 17 steps) on 16 vCPUs (AMD EPYC), summing to 29 min.", "Together these used 24 vCPU-hours.", "Its runs, timed or not, include those on the perfect crystal, but not any shared ones behind its elements' energies and its competing phases."]}}